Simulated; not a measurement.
{"formula": "NaBe4SbO7", "space_group": "P6_3mc", "property": "surface energy and band edges", "of": {"face": "(0 0 0 1)", "terminations": ["Sb, with 4 O at 1.13 Å beneath it as cut", "Be, with NaO3 at 0.59 Å beneath it as cut"]}, "method": {"name": "r²SCAN on a slab, with HSE06 for the band edges that are marked so", "program": "dft", "known_error": "In our tests on ten faces, ionisation energies were on average 0.4 eV off in HSE06 and 0.8 in r²SCAN, and up to 1.1 and 1.7 too low (MgO), and seven faces' affinities 0.3 and 0.4 eV off on average, and up to 0.9 and 1.2; the surface energy is untested."}, "notes": ["The band edges given are the crystal's own.", "The surface stress is rough: in our test on one face of a metal, it went from 0.8 to 1.9 N/m with the mesh and the thickness.", "The cut breaks 11.7 Na–O (2.72 Å), 11.7 Sb–O (1.98 Å) and 3.9 Be–O (1.65 Å) bonds per nm², for the two new faces together.", "The slab's two sides differ, so its energy and stress are their means, and any pair of numbers is in the order of the terminations.", "The slab is bare and stoichiometric. A learned potential (PET-OMat) chose its cut and starting positions, from which r²SCAN relaxed it, with its middle held. A reconstruction may have been missed.", "The values leave out spin–orbit coupling.", "The remaining notes are on the crystal's structure and ground state.", "The gap in r²SCAN is typically 20 to 30% too narrow, by our tests."], "caution": "Some of these results are doubtful; see the notes after them.", "structure": {"cell": {"a": 5.434, "c": 8.86}, "sites": [["Na", "2b", "1/3", "2/3", 0], ["Be", "2a", 0, 0, 0.0646], ["Be", "6c", 0.1657, 0.8343, 0.3125], ["Sb", "2b", "1/3", "2/3", 0.6254], ["O", "2a", 0, 0, 0.2504], ["O", "6c", 0.1614, 0.8386, 0.4972], ["O", "6c", 0.4954, 0.5046, 0.2544]], "relaxed_in": "r²SCAN", "starting_structure": "a measured one from the Crystallography Open Database", "slab": {"atoms": 78, "thickness_A": 26.6, "surface_cell": {"a": 5.43, "b": 5.43, "gamma": 120.0}}}, "values": {"mean_surface_energy_J_per_m2": 2.53, "ionisation_energy_eV": [6.18, 6.44], "electron_affinity_eV": [1.61, 1.86], "ionisation_energy_hse06_eV": [6.79, 6.7], "electron_affinity_hse06_eV": [1.08, 0.99], "work_function_eV": [5.92, 6.18], "mean_tensile_surface_stress_averaged_over_directions_N_per_m": 0.0, "outer_atoms_move_out_from_slab_middle_A": [{"Sb": -0.06}, {"Be": -0.3}]}, "ground_state": {"method": "r²SCAN", "program": "dft", "energy_above_hull_meV_per_atom": 0, "magnetic_order": "none"}, "notes_on_the_results": {"notes": ["The slab has no gap, because its faces have states of their own or charge passes between them. Moments or a larger reconstruction could open a gap and lower the energy.", "HSE06 was run on a mesh that is coarse for a slab with no gap, so its band edges are less sure.", "HSE06 changes the step in potential across the face by 0.6 eV, far more than usual, so its band edges are less sure."]}, "run_times": {"this_property": ["The learned potential PET-OMat, first guess at the structure, which DFT may not use (26 atoms): 10 s on 4 vCPUs (AMD EPYC).", "The learned potential PET-OMat, screening and relaxations of candidate slabs, 4 runs: from 3.2 min (at most 128 atoms, 1 face) to 9.4 min (at most 200 atoms, 6 faces) on 16 vCPUs (AMD EPYC), summing to 26 min.", "r²SCAN relaxation in a fixed cell, 7 runs (cell with vacuum): from 15 s (52 atoms, 9 k-points, 5 steps) to 64 s (156 atoms, 4 k-points, 7 steps) on 16 vCPUs (AMD EPYC), summing to 4.4 min.", "r²SCAN single point, 14 runs: from 15 s (26 atoms, 800 k-points) to 3.6 min (130 atoms, 70 k-points, cell with vacuum) on 16 vCPUs (AMD EPYC), summing to 11 min.", "r²SCAN single point, 4 runs: from 10 s (26 atoms, 48 k-points) to 27 s (52 atoms, 16 k-points, cell with vacuum) on 4 vCPUs (AMD EPYC), summing to 71 s.", "r²SCAN single point with band energies, 2 runs (cell with vacuum): 2.1 min (156 atoms, 9 k-points, bands at 14 k-points) and 2.2 min (130 atoms, 12 k-points, bands at 22 k-points) on 16 vCPUs (AMD EPYC).", "r²SCAN single point with band energies (26 atoms, 48 k-points, bands at 1 k-point): 11 s on 4 vCPUs (AMD EPYC).", "HSE06 single point, 4 runs: from 19 s (26 atoms, 48 k-points) to 2.0 min (104 atoms, 4 k-points, cell with vacuum) on 16 vCPUs (AMD EPYC), summing to 5.2 min.", "Together these used 14 vCPU-hours.", "These runs were for 4 cuts of its faces together."]}}